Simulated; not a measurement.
{"formula": "Zr3PtAl3Si2", "space_group": "P-62m", "property": "plasma frequency and Fermi velocity", "method": {"name": "r²SCAN", "program": "The DFT code and BoltzTraP2 26.3.1", "known_error": "In our tests on 28 metals, its plasma frequencies missed the measured ones by 13% in the median and were mostly too high, most of all in the magnets Fe and FeSn, at 1.7 and 2.6 times the measured."}, "notes": ["BoltzTraP2 interpolated the bands from 126 irreducible k-points. The sums over the Fermi surface are at 300 K, without spin–orbit coupling. The plasma frequency is Drude's, unscreened. All electrons are taken to have one mean free path λ, which isn't calculated. Correlations that make electrons heavier are left out.", "These are the figures of the magnetic order that is given, and can change much with that order."], "caution": "The crystal's structure or ground state is in some doubt; see the notes after the results.", "values": {"plasma_frequency_eV": 3.17, "rms_fermi_velocity_1e5_m_per_s": 3.18, "resistivity_times_mean_free_path_1e-16_ohm_m2": 18.2, "lowest_plasma_frequency_eV": 2.5, "highest_plasma_frequency_eV": 3.46, "resistivity_times_mean_free_path_along_best_axis_1e-16_ohm_m2": 16.3, "resistivity_times_mean_free_path_along_worst_axis_1e-16_ohm_m2": 23.3, "spin_polarisation_of_current_percent": -5}, "structure": {"cell": {"a": 6.743, "c": 3.898}, "sites": [["Zr", "3f", 0.4157, 0, 0], ["Pt", "1a", 0, 0, 0], ["Al", "3g", 0.753, 0, 0.5], ["Si", "2d", "1/3", "2/3", 0.5]], "relaxed_in": "r²SCAN", "starting_structure": "a calculated one from the Alexandria database"}, "ground_state": {"method": "r²SCAN", "program": "dft", "energy_above_hull_meV_per_atom": 87, "magnetic_order": "ferromagnetic"}, "notes_on_the_results": {"notes": ["The plasma frequency is 3.46 eV in the ab plane and 2.50 along c, with a root mean square of 3.17.", "The resistivity times λ is 16.3 × 10⁻¹⁶ Ω m² in the ab plane and 23.3 along c, with a harmonic mean of 18.2.", "The mean plasma frequency is 2.18 eV for the majority spin and 2.30 eV for the minority spin, which add in squares. In these sums the two spins have 0.33 and 0.32 states per eV and atom, with root-mean-square velocities of 3.08 and 3.29 × 10⁵ m/s. With one relaxation time, the current's spin polarisation is 5%, in favour of the minority spin.", "The remaining notes are on the crystal's structure and ground state.", "DFT often gives a metal weak moments that the real one lacks, so this one's may not be real."]}, "run_times": {"this_property": ["r²SCAN single point with band energies, 3 runs (9 atoms, 832 k-points, spin-polarised): from 13 s (bands at 56 k-points) to 30 s (bands at 320 k-points) on 16 vCPUs, summing to 58 s.", "BoltzTraP2, band interpolation and Boltzmann transport, 2 runs (9 atoms): 5 s (9 bands, 56 irreducible k-points) and 5 s (10 bands, 126 irreducible k-points) on 4 vCPUs (AMD EPYC).", "Together these used 16 vCPU-minutes."]}}